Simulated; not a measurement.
{"formula": "YbV(AsO4)2", "space_group": "C2/m", "property": "plasma frequency and Fermi velocity", "method": {"name": "r²SCAN+U (U = 1 eV on V)", "program": "The DFT code and BoltzTraP2 26.3.1", "known_error": "In our tests on 28 metals, its plasma frequencies missed the measured ones by 13% in the median and were mostly too high, most of all in the magnets Fe and FeSn, at 1.7 and 2.6 times the measured."}, "notes": ["BoltzTraP2 interpolated the bands from 1050 irreducible k-points. The sums over the Fermi surface are at 300 K, without spin–orbit coupling. The plasma frequency is Drude's, unscreened. All electrons are taken to have one mean free path λ, which isn't calculated. Correlations that make electrons heavier are left out.", "These figures depend on the U, and this method can leave a real Mott insulator metallic.", "These are the figures of the magnetic order that is given, and can change much with that order.", "The remaining notes are on the crystal's structure and ground state.", "r²SCAN binds trivalent Yb too weakly, by about 0.6 eV for each Yb atom beyond its usual error, and divalent YbCl₂ by 0.4, in our tests against measurement. It also puts Yb's filled 4f levels too high, which narrows the gap of a compound of divalent Yb or closes it.", "r²SCAN+U can choose the wrong magnetic order, or give one to a crystal that really has none."], "caution": "Some of these results are doubtful; see the notes after them.", "structure": {"cell": {"a": 8.027, "b": 5.529, "c": 6.858, "beta": 91.59}, "sites": [["Yb", "2a", 0, 0, 0], ["V", "2c", 0, 0, 0.5], ["As", "4i", 0.3622, 0, 0.7308], ["O", "4i", 0.2362, 0, 0.5313], ["O", "4i", 0.2741, 0, 0.9472], ["O", "8j", 0.0183, 0.2441, 0.2758]], "relaxed_in": "r²SCAN+U (U = 1 eV on V)", "starting_structure": "a calculated one from the Alexandria database"}, "values": {"plasma_frequency_eV": 0.51, "rms_fermi_velocity_1e5_m_per_s": 0.44, "resistivity_times_mean_free_path_1e-16_ohm_m2": 113, "lowest_plasma_frequency_eV": 0.2, "highest_plasma_frequency_eV": 0.73, "resistivity_times_mean_free_path_along_best_axis_1e-16_ohm_m2": 68.7, "resistivity_times_mean_free_path_along_worst_axis_1e-16_ohm_m2": 316, "spin_polarisation_of_current_percent": 100}, "ground_state": {"method": "r²SCAN+U", "program": "dft", "energy_above_hull_meV_per_atom": 36, "magnetic_order": "ferrimagnetic", "kind_of_order_is_decided_in_this_method": false}, "notes_on_the_results": {"notes": ["The plasma frequency is 0.73 eV along a, 0.44 along b and 0.20 normal to the ab plane, with a root mean square of 0.51.", "The resistivity times λ is 68.7 × 10⁻¹⁶ Ω m² at 4° from a, 114 along b and 316 at 4° from the normal to the ab plane, with a harmonic mean of 113.", "The mean plasma frequency is 0.51 eV for the majority spin and 0.00 eV for the minority spin, which add in squares. In these sums the two spins have 0.65 and 0.00 states per eV and atom. With one relaxation time, the current's spin polarisation is 100%, in favour of the majority spin.", "A plasma frequency under 0.2 eV may be mostly the k-mesh's noise.", "The remaining notes are on the crystal's structure and ground state.", "The magnetic order is undecided, since the lowest states are too close to rank with confidence.", "The ground state's Fermi level lies about 0.1 eV below a gap of about 1.3 eV, with 1 hole between them for every 12 atoms.", "The crystal comes out as a metal with its U, which suits insulators: a U favours moments, and an order of charges or orbitals that would open a gap can be missed."]}, "run_times": {"this_property": ["r²SCAN+U single point with band energies, 6 runs (12 atoms, 576 k-points, spin-polarised): from 90 s (bands at 134 k-points) to 5.0 min (bands at 525 k-points) on 16 vCPUs, summing to 15 min.", "BoltzTraP2, band interpolation and Boltzmann transport, 3 runs (12 atoms, 3 bands): from 2 s (134 irreducible k-points) to 5 s (1,050 irreducible k-points) on 4 vCPUs (AMD EPYC), summing to 9 s.", "Together these used 4.0 vCPU-hours."]}}